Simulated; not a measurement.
{"fragment": "WO(OH)", "formula": "WHO2", "face": "W(110)", "about": "Part of a network of reactions for the thermal atomic layer deposition of W on itself. The slab was cut from the crystal at rev-vdW-DF2's lattice (a = 3.172 Å), and is 6.7 Å thick, with its lowest 50% of atoms held. In rev-vdW-DF2's tests of this slab with Cl, CO and an adatom, a finer k-mesh than the energies' moved an energy of adsorption by up to 0.04 eV (2.1%), a wider cell (where the site was the same) by 0.010 eV (0.5%), and more held layers by 0.02 eV (0.8%), where the percentages are of those energies' mean size.", "method": "Plane-wave PAW DFT. rev-vdW-DF2 made the structures and vibrations, from starts that learned potentials proposed, and r²SCAN+rVV10, optB88-vdW and RPBE are single points on those structures. optB88-vdW is close kin to rev-vdW-DF2, so their agreement shows little, and RPBE has no dispersion, so it binds large fragments too weakly. A star marks what is adsorbed. Each fragment is alone in its cell on a clean face, where a film that grows is crowded and rough. Energies are electronic, with no zero-point energy unless they say so. The slab is W64, with its lowest 32 atoms held, in a cell of 1.14 nm² by 22.5 Å, with a dipole correction. Its k-mesh is 3×3 for structures and 3×3 for energies, which are extrapolated from a Gaussian smearing of 0.2 eV. Each energy had a search for lower electronic states. rev-vdW-DF2's also tested for a magnet, and the other methods have spin only where it found one. Free molecules and solids were relaxed in rev-vdW-DF2 too, in cells and meshes of their own, and each method has one cutoff for them and the slab. Atoms count as bonded within 1.22 times the sum of their covalent radii plus 0.1 Å, and hollows of different stacking aren't told apart. Wavenumbers are with the slab held still, so by the reduced mass the stretch of a bond to one of its atoms is too low, by up to about half where that atom is much the lighter.", "search": "The learned potential PET-MAD relaxed 112 starts, which were made by docking it at random sites. It then tried 64 changes to the lowest. Another learned potential relaxed 144 more starts. DFT relaxed 5 of the proposed structures.", "known_errors": ["Against 9 binding energies of H, O and small molecules on Ru, Rh and Ir, derived from measurements, the mean absolute error was 0.33 eV (29% of the mean size) in rev-vdW-DF2, 0.49 (43%) in r²SCAN+rVV10, 0.33 (29%) in optB88-vdW and 0.29 (25%) in RPBE. In rev-vdW-DF2, all of them were too strong. RPBE's error is mostly that of NH₃ and two alkanes, which it binds too weakly or not at all. In rev-vdW-DF2, 7 differences between them of over 0.2 eV (0.61 on average) were 25% off, and 100% had the right sign. So rev-vdW-DF2 missed our pass mark (0.2 eV and 25%, with differences under 50% off and 85% right in sign). Trends between faces are barely tested. No measured case had a halogen, a precursor or a large ligand, or was on Mo or a compound.", "In all 26 whole reactions that were checked against tabulated enthalpies (of metal halides, carbonyls and RuO₄), all four methods put the way from the gaseous precursor to the film too far uphill, by a mean 1.6 to 1.9 eV a molecule (47% to 57% of the mean size). Their spread doesn't show this error, and how it's shared among the steps is unknown.", "A random 75 early fragments were searched again, about three times as hard and from another seed. In rev-vdW-DF2 that found a state over 0.1 eV lower (3% of a mean formation energy) in 6 of them, by at most 0.8 eV. The larger ones among them had had about 50 to 65 starts on PET-MAD, where later ones have 112."], "first_starts_that_became_something_else_on_PET-MAD": {"WO* + OH*": 6}, "formation_energy_eV": {"reaction": "W(solid) + 2 H2O(g) → WO(OH)* + 1.5 H2(g)", "rev-vdW-DF2": -2.11, "r²SCAN+rVV10": -2.22, "optB88-vdW": -2.32, "RPBE": -1.45, "range": "0.87 eV, 43% of their mean size (0.21 eV without RPBE)", "signs": "agree"}, "in_rev-vdW-DF2": {"bonded": "W to 4 W; O to 1 W (×2)", "bonds_to_the_slab_Å": {"W1–W(s)": [2.54, 2.56, 2.82, 2.89], "O2–W(s)": [2.23], "O4–W(s)": [1.99]}, "own_bonds_Å": {"W1–O2": 2.04, "O2–H3": 0.97, "W1–O4": 1.88}, "bader_charge_e": -0.85, "bader_charges_e": {"W1": 0.81, "O2": -1.19, "H3": 0.57, "O4": -1.04}, "work_function_eV": {"clean": 5.02, "with_it": 4.62}, "d_band_centre_of_the_bonded_atoms_when_clean_eV": 0.0, "largest_move_of_a_slab_atom_Å": 0.26, "wavenumbers_cm-1": "98 109 166 175 217 265 404 428 542 660 694 3649", "poses_and_their_eV_above_it_on_the_structures_mesh": [["W to 4 W; O to 1 W (×2)", 0.0], ["W to 4 W; O to 1 W", 0.1], ["W to 4 W; O to 2 W", 0.36], ["W to 3 W; O to 1 W", 0.43], ["W to 4 W; O to 3 W", 0.45]], "structure_Å": "W1 0.00 0.00 1.93; O2 1.63 -1.14 2.37; H3 1.59 -1.99 2.84; O4 -1.53 1.05 2.21; W(s) 0.96 1.30 -0.02; W(s) 1.86 -1.34 0.16; W(s) -1.86 1.29 0.26; W(s) -0.93 -1.36 -0.03"}, "run_times": ["a search for a fragment's poses with the learned potential PET-MAD (68 atoms): 484 s on 16 vCPUs (Intel Xeon).", "relaxations with a learned potential, and not DFT (68 atoms): 14 s on one shared H100.", "rev-vdW-DF2 relaxation of a slab, 6 runs (64 to 68 atoms): 78 to 912 s each on 16 vCPUs (AMD EPYC, Intel Xeon).", "rev-vdW-DF2 single point on a slab, with a search for lower electronic states, 3 runs (64 to 68 atoms): 35 to 439 s each on 16 vCPUs (AMD EPYC, Intel Xeon).", "r²SCAN+rVV10 single point on a slab, with a search for lower electronic states, 2 runs (64 to 68 atoms): 134 to 196 s each on 16 vCPUs (AMD EPYC, Intel Xeon).", "optB88-vdW single point on a slab, with a search for lower electronic states, 2 runs (64 to 68 atoms): 61 to 75 s each on 16 vCPUs (AMD EPYC, Intel Xeon).", "RPBE single point on a slab, with a search for lower electronic states, 2 runs (64 to 68 atoms): 30 to 36 s each on 16 vCPUs (AMD EPYC).", "rev-vdW-DF2 force constants of an adsorbate by finite differences in the DFT code (68 atoms): 632 s on 16 vCPUs (AMD EPYC)."]}